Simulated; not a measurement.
{"formula": "CaCuCrSe3", "space_group": "P2_1/m", "property": "effective masses", "method": {"name": "r²SCAN without spin–orbit coupling or phonons, as the bare bands' conductivity masses, averaged over each edge's carriers at 300 K", "program": "The DFT code and BoltzTraP2 26.3.1", "known_error": "We have no test on magnets, whose masses depend strongly on the functional."}, "notes": ["A carrier's mass is the harmonic mean over directions.", "The distance to the next band is the least at one k-point, among the states within 0.1 eV of the edge.", "The moments are held in their order, which a real crystal may have lost at 300 K. Another order, even of nearly the same energy, can halve or double a heavy mass.", "Values are capped at 50 mₑ. A heavier mass is only rough, and the interpolation's noise can make it far too light.", "The remaining notes are on the crystal's structure and ground state.", "r²SCAN can choose the wrong magnetic order, or give one to a crystal that really has none."], "caution": "Some of these results are doubtful; see the notes after them.", "structure": {"cell": {"a": 7.676, "b": 3.832, "c": 8.618, "beta": 104}, "sites": [["Ca", "2e", 0.1946, 0.25, 0.2567], ["Cu", "2e", 0.0769, 0.25, 0.5842], ["Cr", "2e", 0.6682, 0.25, 0.1569], ["Se", "2e", 0.1137, 0.25, 0.8715], ["Se", "2e", 0.5588, 0.25, 0.854], ["Se", "2e", 0.7426, 0.25, 0.4675]], "relaxed_in": "r²SCAN", "starting_structure": "a calculated one from the Open Quantum Materials Database"}, "values": {"electron_mass_mₑ": 1.4, "electron_masses_by_direction_mₑ": {"along b": 0.75, "along a": 1.1, "normal to the ab plane": "over 50"}, "electron_density_of_states_mass_mₑ": 2.6, "effective_density_of_conduction_states_at_300_K_per_cm3": 1e+20, "distance_to_the_next_conduction_band_of_its_spin_eV": 0.15, "hole_mass_mₑ": 0.83, "hole_masses_by_direction_mₑ": {"along b": 0.3, "at 2° from a": 3.9, "at 2° from the normal to the ab plane": "over 50"}, "hole_density_of_states_mass_mₑ": 1.9, "effective_density_of_valence_states_at_300_K_per_cm3": 6.4e+19, "distance_to_the_next_valence_band_of_its_spin_eV": 0.02}, "ground_state": {"method": "r²SCAN", "program": "dft", "energy_above_hull_meV_per_atom": 64, "magnetic_order": "antiferromagnetic"}, "notes_on_the_results": {"notes": ["Electrons: 0.75 mₑ along b, 1.14 along a and 520 normal to the ab plane, with a harmonic mean of 1.35. Their density-of-states mass, with all bands and valleys, is 2.56 mₑ. At the edge's own wavevector, the next band of its spin lies 0.25 eV higher. Among the states within 0.1 eV of the edge, that vertical distance falls to about 0.15 eV.", "Holes: 0.30 mₑ along b, 3.94 at 2° from a and 68 at 2° from the normal to the ab plane, with a harmonic mean of 0.83. Their density-of-states mass, with all bands and valleys, is 1.87 mₑ. At the edge's own wavevector, the next band of its spin lies 0.05 eV lower. Among the states within 0.1 eV of the edge, that vertical distance falls to about 0.02 eV.", "The gap of these bands, 0.30 eV, is well under HSE06's, 0.90, but HSE06 can overstate the gaps of such compounds, so either may be the nearer.", "The real crystal may be a metal, without these band edges.", "The magnetic cell is twice as large as the crystal's primitive cell. That folds the bands, so the next band can be the same one, brought from another wavevector.", "The remaining notes are on the crystal's structure and ground state.", "Calculated moments can open a gap as narrow as this crystal's in one that is really a metal, as r²SCAN's do in TaSe₂, though a real gap may also be wider."]}, "run_times": {"this_property": ["r²SCAN single point with band energies, 6 runs (24 atoms, 80 k-points, spin-polarised): from 23 s (bands at 1 k-point) to 2.5 min (bands at 320 k-points) on 16 vCPUs (AMD EPYC), summing to 9.5 min.", "BoltzTraP2, band interpolation and Boltzmann transport (24 atoms, 14 bands, 502 irreducible k-points): 5 s on 4 vCPUs (AMD EPYC).", "Together these used 2.5 vCPU-hours."]}}